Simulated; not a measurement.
{"formula": "BaCu2BSe4", "space_group": "I-42m", "property": "Bader charges", "method": {"name": "r²SCAN, with Bader's analysis of the density", "program": "our DFT code", "known_error": "In our tests on over 100 crystals, our DFT code's and VASP's mean charges of an element differed by 0.01 e in the median, and by about 0.3 e at most, in perchlorates, where our DFT code's match a calculation with all the electrons."}, "notes": ["A Bader charge is not an oxidation state: in a salt it's usually smaller, and in an alloy it also counts how the atoms share the space.", "Our own script averages the atoms' charges, and gives any maximum of the density on a bond between two like atoms of a non-metal or metalloid to those atoms.", "Electrons between the atoms, as in an electride, count as an atom's unless the density has a maximum there."], "values": {"mean_charges_e": {"Ba": 1.42, "Cu": 0.46, "B": 0.87, "Se": -0.8}, "mean_basin_volumes_Å3": {"Ba": 24.6, "Cu": 16.2, "B": 6.6, "Se": 27.3}}, "structure": {"cell": {"a": 6.494, "c": 8.193}, "sites": [["Ba", "2a", 0, 0, 0], ["Cu", "4d", 0, 0.5, 0.25], ["B", "2b", 0, 0, 0.5], ["Se", "8i", 0.1829, 0.1829, 0.3535]], "relaxed_in": "r²SCAN", "starting_structure": "a calculated one from the Alexandria database"}, "ground_state": {"method": "r²SCAN", "program": "our DFT code", "energy_above_hull_meV_per_atom": 70, "magnetic_order": "none"}, "run_times": {"this_property": ["Our DFT code, r²SCAN single point with Bader charges (8 atoms, 8×8×8 k-mesh): 23 s on 4 vCPUs (AMD EPYC)."]}}